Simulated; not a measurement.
{"formula": "CaPdF6", "space_group": "R-3", "property": "lattice thermal conductivity", "of": {"temperature_K": 300}, "method": {"name": "the phonons' Boltzmann equation with three-phonon, four-phonon and isotope scattering, and wave-like tunnelling between branches, on forces from r²SCAN", "program": "The DFT code, phono3py 4.13 and FourPhonon 1.3, with our own scripts for the force constants", "known_error": "In our test of r²SCAN near 300 K on 7 crystals with such strongly damped phonons, it was typically a factor of 1.4 from the measured value, and mostly too low."}, "notes": ["The conductivity is a mean over directions, for the perfect lattice as it is at 0 K, whether or not that survives to this temperature.", "The force constants were fitted to the forces in 170 randomly displaced supercells, with Born charges found by perturbation theory with r²SCAN.", "The strongest bonds set the cubic forces' share, which says little of a loosely held atom.", "The carriers' medians are weighted by the heat that each mode carries, and that of the free path needn't be the product of the other two. These medians follow whichever modes still carry the heat, so more scattering can raise them.", "Branches are counted from the lowest at each wavevector.", "The phonons' mesh has 1,089 wavevectors, and a listed mode's share of the heat is that of all its equivalent wavevectors together. The modes nearest Γ also stand for the longer waves that the mesh misses, so their shares, and those of the lowest frequencies, depend on the mesh. The four-phonon rates are sampled at random, so the lifetime and share of a mode that is scattered mostly that way can be far off.", "Tunnelling between branches is in the conductivity, and is left out of the shares of the heat and of the medians.", "The grains' walls are taken to scatter every phonon. The values by axis within one grain have the bulk crystal's tunnelling.", "Wavevectors q are in the reciprocal axes of the conventional cell.", "The remaining notes are on the crystal's structure and ground state.", "In our tests on compounds of Rh, Ir, Pd, Pt or Au with oxygen or a halogen, the gap in r²SCAN was typically 30 to 50% narrower than HSE06's, which may itself be too wide."], "caution": "Some of these results are doubtful; see the notes after them.", "structure": {"cell": {"a": 5.184, "c": 14.659}, "sites": [["Ca", "3a", 0, 0, 0], ["Pd", "3b", 0, 0, 0.5], ["F", "18f", 0.0373, 0.3653, 0.2432]], "relaxed_in": "r²SCAN", "starting_structure": "a measured one from the Crystallography Open Database"}, "values": {"conductivity_W_per_m_K": 1.8, "conductivity_by_axis_W_per_m_K": {"a": 1.6, "b": 1.6, "c": 2.2}, "isotopically_pure_conductivity_W_per_m_K": 1.8, "conductivity_in_100_nm_grains_W_per_m_K": 1.5, "conductivity_by_axis_within_one_100_nm_grain_W_per_m_K": {"a": 1.4, "b": 1.4, "c": 1.8}, "frequency_below_which_heat_is_carried_in_100_nm_grains_cm-1": {"50%": 42, "90%": 258}, "percent_of_heat_by_the_lowest_three_branches_in_100_nm_grains": 71, "lattice_thermal_diffusivity_mm2_per_s": 0.76, "isochoric_heat_capacity_MJ_per_m3_K": 2.4, "heat_carriers": {"median_free_path_nm": 11, "median_speed_km_per_s": 2.7, "median_lifetime_ps": 5.0, "percent_of_heat_capacity_that_carries_half_the_heat": 0.81}, "frequency_below_which_heat_is_carried_cm-1": {"50%": 36, "90%": 246}, "percent_of_heat_by_frequency_cm-1": {"0 to 50": 67, "50 to 100": 12, "100 to 150": 5, "150 to 200": 2, "200 to 250": 4, "250 to 300": 6, "over 300": 3}, "percent_of_heat_by_branch": {"1": 27, "2": 33, "3": 16, "4": 2, "5": 2, "6": 4, "7 to 24": 15}, "modes_that_carry_the_most_heat": [{"branch": 2, "at": "q = (1/11, 0, 0)", "equivalent_wavevectors": 6, "frequency_cm-1": 17, "speed_km_per_s": 4.0, "lifetime_ps": 27, "percent_of_heat": 9.8}, {"branch": 3, "at": "q = (1/11, 0, 0)", "equivalent_wavevectors": 6, "frequency_cm-1": 24, "speed_km_per_s": 4.2, "lifetime_ps": 13, "percent_of_heat": 5.2}, {"branch": 1, "at": "q = (1/11, 0, 0)", "equivalent_wavevectors": 6, "frequency_cm-1": 11, "speed_km_per_s": 3.0, "lifetime_ps": 24, "percent_of_heat": 5.0}, {"branch": 2, "at": "q = (0, 1/11, 1/3)", "equivalent_wavevectors": 6, "frequency_cm-1": 21, "speed_km_per_s": 3.2, "lifetime_ps": 18, "percent_of_heat": 3.9}, {"branch": 3, "at": "q = (0, 0, 1/3)", "equivalent_wavevectors": 2, "frequency_cm-1": 29, "speed_km_per_s": 3.7, "lifetime_ps": 15, "percent_of_heat": 2.1}, {"branch": 3, "at": "q = (1/11, 0, 1/3)", "equivalent_wavevectors": 6, "frequency_cm-1": 39, "speed_km_per_s": 4.0, "lifetime_ps": 5.0, "percent_of_heat": 1.8}, {"branch": 2, "at": "q = (1/11, 1/11, 0)", "equivalent_wavevectors": 6, "frequency_cm-1": 31, "speed_km_per_s": 3.8, "lifetime_ps": 6.7, "percent_of_heat": 1.7}, {"branch": 2, "at": "q = (1/11, 0, 1/3)", "equivalent_wavevectors": 6, "frequency_cm-1": 30, "speed_km_per_s": 3.7, "lifetime_ps": 5.5, "percent_of_heat": 1.7}], "heat_capacity_weighted_anharmonic_linewidth_percent_of_frequency": 6.0, "that_linewidth_without_four_phonon_scattering_percent": 3.2, "cubic_forces_at_classical_thermal_displacements_percent_of_harmonic": 17, "four_phonon_percent_of_heat_carrying_phonons_scattering": 32, "tunnelling_percent_of_conductivity": 20}, "ground_state": {"method": "r²SCAN", "program": "dft", "energy_above_hull_meV_per_atom": 0, "magnetic_order": "none"}, "notes_on_the_results": {"notes": ["The conductivity would be 55% higher without four-phonon scattering, and unchanged in the relaxation-time approximation.", "Our own correction for the longest sound waves, which phono3py's mesh samples poorly, gives 11% of the conductivity.", "Tunnelling isn't calculated again for the mean values without four-phonon scattering, with one isotope of each element and in grains, but is held at 0.37 W/(m K).", "By the fitted force constants, the lowest optical mode at Γ is 111 cm⁻¹, with 100% of its kinetic energy on F; and the lowest mode of the waves that double the cell, at q = (0, 1/2, 1), is 38 cm⁻¹, moving the atoms mostly perpendicular to c, with 43% of its kinetic energy on Pd, 42% on F and 16% on Ca. Under 40 cm⁻¹ the fit can be off by tens of cm⁻¹, and can hide a weak instability.", "At 300 K its phonons are strongly damped. Heat then also shifts their frequencies, which is left out, and can change the value by a third or more.", "A separate calculation of its harmonic spectrum, by frozen waves, found no imaginary mode at its own wavevectors."]}, "run_times": {"this_property": ["Drawing of randomly displaced supercells: 2 s on 4 vCPUs (AMD EPYC).", "r²SCAN single point, 174 runs: from 7 s (24 atoms, 12 k-points) to 23 s (40 atoms, 12 k-points) on 4 vCPUs (AMD EPYC), summing to 41 min.", "r²SCAN DFPT permittivity and Born charges with their ground state (8 atoms, 162 k-points, further k-points of its own for the field's response): 5 s on 16 vCPUs (AMD EPYC).", "phono3py and FourPhonon, phonon Boltzmann transport with three-phonon scattering and randomly sampled four-phonon processes, after a fit of force constants to given forces (8 atoms, 1,089 three-phonon q-points): 3.4 min on 16 vCPUs (AMD EPYC).", "Together these used 3.7 vCPU-hours."]}}